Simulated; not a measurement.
{"formula": "BaLa2Ta2N6", "space_group": "I4/mmm", "property": "relaxed structure and formation energy", "method": {"name": "r²SCAN", "program": "dft", "known_error": "On compounds other than oxides and halides in our tests, it missed measured formation enthalpies by 0.06 eV per atom and volumes by 1.6% on average. Its competing phases and elements may have used any of our builds. Put on one zero, their energies agreed within 0.13 meV per atom in nine of ten, but about one magnetic run in fifty ended in another state."}, "notes": ["A learned potential took the relaxation's first steps, and DFT finished it. No distortion of lower symmetry was looked for, except any that an order of spins or orbitals brings, so the crystal may be unstable against one.", "The values with spin–orbit coupling rest on a further run, with no atom moved. All the others leave it out.", "The hull is built from a list of measured and predicted phases of these elements, in the same method. Most of those were relaxed by a learned potential and then loosely by DFT, which in a few left the potential's cell as it was.", "In our tests the cohesive energies of 22 transition metals missed by 0.4 eV per atom on average, and a compound carries its elements' errors in proportion.", "A label such as N1 counts that element's sites, in the structure's order.", "The formation energy is relative to bcc Ba, double hcp La, bcc Ta and N₂ molecules.", "Our list of phases has no other structure of this formula, so none was compared."], "caution": "Some of these results are doubtful; see the notes after them.", "structure": {"cell": {"a": 4.103, "c": 21.107}, "sites": [["Ba", "2a", 0, 0, 0], ["La", "4e", 0, 0, 0.1812], ["Ta", "4e", 0, 0, 0.3895], ["N", "4e", 0, 0, 0.2997], ["N", "8g", 0, 0.5, 0.0963]], "relaxed_in": "r²SCAN", "before_relaxation": {"source": "a calculated one, made by putting other elements into a structure from the Materials Project or the Crystallography Open Database and relaxing it with the learned potential PET-OMat", "space_group": "I4/mmm", "cell": {"a": 4.125, "c": 21.163}, "sites": [["Ba", "2a", 0, 0, 0], ["La", "4e", 0, 0, 0.1812], ["Ta", "4e", 0, 0, 0.3887], ["N", "4e", 0, 0, 0.2982], ["N", "8g", 0, 0.5, 0.097]]}}, "values": {"formation_energy_eV_per_atom": -1.489, "energy_above_hull_meV_per_atom": 25, "cohesive_energy_eV_per_atom": 6.45, "band_gap_eV": 0.0, "states_at_fermi_level_per_eV_per_atom": 0.04, "unenhanced_sommerfeld_coefficient_mJ_per_K2_per_mol_of_atoms": 0.09, "density_g_per_cm3": 8.05, "volume_Å3_per_atom": 16.15, "magnetic_order": "none", "formation_energy_with_spin_orbit_eV_per_atom": -1.488, "band_gap_with_spin_orbit_eV": 0.0, "states_at_fermi_level_with_spin_orbit_per_eV_per_atom": 0.04, "dimensions_of_bonding": 3, "is_polar": false, "nearest_neighbours_Å": {"Ta–N": 1.89, "La–N": 2.5, "Ba–N": 2.89}, "neighbours": {"Ba": "8 N at 2.89 Å [distorted BaN₈ cube]", "La": "9 N (1 at 2.50, 4 at 2.72 and 4 at 2.93 Å) and 4 Ta at 3.26 Å", "Ta": "5 N (1 at 1.89 and 4 at 2.07 Å) and 4 La at 3.26 Å [TaN₅ square pyramid]", "N1": "1 Ta at 1.89 Å and 5 La (1 at 2.50 and 4 at 2.93 Å)", "N2": "2 Ta at 2.07 Å (163° apart), 2 La at 2.72 Å and 2 Ba at 2.89 Å"}, "shortest_distances_of_other_pairs_Å": {"Ba–Ta": 3.72, "Ba–La": 3.82}, "lowest_mixture_of_other_formulas": [{"formula": "La3Ta2N6", "space_group": "I4/mmm", "share_of_atoms": 0.6, "formation_energy_eV_per_atom": -1.643, "structure_is_from": "the Materials Project"}, {"formula": "Ba2TaN3", "space_group": "C2/c", "share_of_atoms": 0.218, "formation_energy_eV_per_atom": -1.321, "structure_is_from": "the Materials Project"}, {"formula": "BaLaTa2N5", "space_group": "P4/mmm", "share_of_atoms": 0.164, "formation_energy_eV_per_atom": -1.466, "structure_is_from": "our own calculations"}, {"formula": "N2", "space_group": "Pa-3", "share_of_atoms": 0.018, "formation_energy_eV_per_atom": -0.016, "structure_is_from": "the Materials Project"}], "energy_above_that_mixture_meV_per_atom": 25}, "notes_on_the_results": {"notes": ["The states at the Fermi level are averaged over about 0.1 eV. Its bands overlap so little that this average may be what gives it most of them, so they and the Sommerfeld coefficient are only rough.", "Through its 8 N, Ba shares faces with 2 La, edges with 4 Ba and 8 Ta, and corners with 8 La. Through its 9 N, La shares faces with 1 Ba, 4 La and 4 Ta, edges with 4 La, and corners with 4 Ba, 4 La and 1 Ta. Through its 5 N, Ta shares faces with 4 La, edges with 4 Ba, and corners with 1 La and 4 Ta (Ta–N–Ta 163°).", "No lower state came from starting with parallel spins.", "Any gap is under 0.05 eV, as the valence and conduction bands touch or nearly do.", "With spin–orbit coupling any gap is at most 0.04 eV.", "Its bands, in r²SCAN, touch or overlap only slightly, and that functional can close a real gap."]}, "run_times": {"relaxation_and_ground_state": ["The learned potential PET-MAD, first guess at the structure, which DFT may not use (11 atoms): 11 s on 4 vCPUs (AMD EPYC).", "r²SCAN single point, 6 runs (11 atoms): from 5 s (243 k-points, light settings) to 16 s (243 k-points, spin-polarised, light settings) on 4 vCPUs, summing to 62 s.", "r²SCAN relaxation (11 atoms, 243 k-points, 6 steps): 19 s on 4 vCPUs (Intel Xeon Platinum 8488C).", "r²SCAN single point with band energies, 2 runs (11 atoms, 256 k-points): 8 s (bands at 14 k-points) and 13 s (bands at 119 k-points) on 4 vCPUs (AMD EPYC).", "r²SCAN single point with band energies (11 atoms, 256 k-points, bands at 460 k-points): 23 s on 16 vCPUs (AMD EPYC).", "r²SCAN single point with density of states (11 atoms, 147 k-points, 1,176-point k-mesh for the density of states): 19 s on 4 vCPUs (Intel Xeon 6975P-C).", "r²SCAN+SOC single point with density of states (11 atoms, 147 k-points, 1,176-point k-mesh for the density of states): 5 s on one H100 GPU.", "r²SCAN+SOC single point with band energies (11 atoms, 147 k-points, bands at 7 k-points): 16 s on 4 vCPUs (Intel Xeon 6975P-C).", "Together these used 16 vCPU-minutes and 5 s of an H100."]}}